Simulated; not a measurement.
{"material": "perovskite SrZrO₃ with 1 Bi for Sr and 1 Na for Sr in 8 formula units, in the lowest arrangement found, stress-free", "wanted": "its permittivity, soft modes and gap, as a capacitor's dielectric", "series": ["perovskite SrMO₃ with 1 Bi for Sr and 1 Na for Sr in 8 formula units, in the lowest arrangement found, stress-free: M changes", "perovskite AZrO₃ with 1 Bi for A and 1 Na for A in 8 formula units, in the lowest arrangement found, stress-free: A changes", "perovskite SrZrO₃ with 1 M for Sr and 1 Na for Sr in 8 formula units, in the lowest arrangement found, stress-free: M changes", "perovskite SrZrO₃ with 1 Bi for Sr and 1 M for Sr in 8 formula units, in the lowest arrangement found, stress-free: M changes", "perovskite SrZrO₃ with 1 Bi for Sr in 8 formula units, made neutral, in the lowest arrangement found, stress-free: what makes it neutral changes"], "method": "Plane-wave PAW DFT in VASP 6.6.1 (a patched build, r10 and r13), at 0 K and without spin, in a neutral periodic cell, Sr₆BiNaZr₈O₂₄. It has a cutoff of 600 eV, mostly the GW potentials, a correction for Pulay stress, and 8 k-points, moved a quarter of a step off Γ. The learned potential PET-MAD relaxed all 3 distinct arrangements of the added and missing atoms. It then searched for distortions from 40 shaken starts, and PBEsol relaxed its lowest 3 minima and went on from the lowest. Each functional relaxed the atoms and the lattice itself, and went on downhill wherever a vibration at Γ was unstable, alone or with a strain, whose stiffness was taken from the learned potential. So only distortions with this cell's period were tried. Force constants are by central differences: along all 117 directions in PBEsol, and along the soft and polar ones (22 in r²SCAN+rVV10 and 29 in the LDA) in the others, with PBEsol's between the rest. Optical permittivities and Born charges are by perturbation theory, which VASP doesn't have for meta-GGAs. So each permittivity that is labelled r²SCAN+rVV10 has that functional's structure and forces, but PBEsol's optical part and Born charges on that structure. For fields of 1 MV/cm, the atoms are relaxed at fixed strain under the field's forces on their zero-field Born charges, with the symmetry that the field leaves. Gaps are on a finer mesh through Γ. A hybrid's is for the r²SCAN+rVV10 structure, as PBEsol's gap there plus the hybrid's change from it on a coarse mesh. The dielectric-dependent hybrid is PBE0 with its share of exact exchange set to 1 over PBEsol's mean optical permittivity there. In r²SCAN+rVV10 the force on an atom of Na has a numerical ripple as it crosses the real-space grid. That was measured by sliding the whole crystal rigidly, at one k-point, and taken off the force constants, though some of it remains in the structure and in the values in a field. In PBEsol the force constants and the relaxations in a field have a real-space grid twice as fine as the structure's, since the force on Zr is sensitive to it.", "definitions": "Permittivities are relative and at fixed strain, for one domain with classical ions at 0 K, and have no part from moving walls, hopping defects or carriers. a, b and c are the conventional axes of the ideal perovskite structure, as this cell deforms them. Where it shears them, values along a, b and c are along the three perpendicular directions that lie nearest to them. A mean is a third of the trace. A numerical range is for every force constant being 0.1 eV/Å² stiffer or softer, and a permittivity is given as over a value where a direction that carries a dipole is too flat to resolve. The permittivity between two fields is the change in electric displacement over the change in field, each applied to the relaxed cell. An axis's soft mode is the lowest transverse vibration that gives at least a tenth of the ions' permittivity along it, or else the one that gives most. Where several give about a tenth, a slight change in the forces can change which that is. A negative frequency is an imaginary one. A polar distortion is one that allows a polarisation which the ions on their ideal sites wouldn't, and may be only a dopant's off-centring. Shifts are from the nearest ideal sites, less the anions' mean shift. Their polarisation has no part from the electrons, and includes that of the atoms that move around a dopant or vacancy, which isn't ferroelectricity. Space groups hold within 0.012 Å, and coordinations are Hoppe's effective ones. A cell's framework is the bonds of the cations on Zr's sites, up to 1.3 times each one's mean length. The cell counts as its phase while it keeps most of the ideal framework's bonds, gains few others, and keeps roughly its shape, so it may be tilted, distorted, or rebuilt around a dopant.", "known_errors": ["Against measurements, where the first method is judged by marks that were set beforehand. In these checks alone, a cell with any polar distortion counts as having a 1/ε of 0, since none of the measured crystals is ferroelectric.", "1/ε of zirconates, hafnates, scandates and like perovskites at room temperature, in r²SCAN+rVV10, PBEsol and the LDA: 22 values are off by a mean 10%, 13% and 11%, or with signs −2.5%, −8% and −2.3% (mark 20%). That passes.", "1/ε between undoped oxides or their axes, in r²SCAN+rVV10, PBEsol and the LDA: 20 changes are off by 23%, 24% and 26% of their mean size (mark 50%); the sign is right in 20, 20 and 20 of 20 (mark 80%). That passes. Scored again afterwards, with each polar cell's own permittivity: 20 changes are off by 24%, 26% and 26% of their mean size; the sign is right in 20, 19 and 20 of 20.", "1/ε with doping or alloying, in rutile, perovskites and MgO, where Al in rutile has only a sign, in r²SCAN+rVV10, PBEsol and the LDA: 7 changes are off by 132%, 122% and 136% of their mean size (mark 50%); the sign is right in 8, 5 and 7 of 10 (mark 80%). That misses. Scored again afterwards, with each polar cell's own permittivity: 7 changes are off by 62%, 72% and 63% of their mean size; the sign is right in 8, 6 and 7 of 10.", "The permittivity in a field has no check against measurements for such oxides.", "Undoped oxides' soft modes at room temperature, in r²SCAN+rVV10, PBEsol and the LDA: 11 values are off by a mean 17%, 27% and 15%, or with signs −14%, −27% and −9% (mark 15%). That misses.", "Undoped oxides' lattice constants at room temperature, in r²SCAN+rVV10, PBEsol and the LDA: 12 values are off by a mean 0.2%, 0.3% and 1.2%, or with signs −0.2%, −0.3% and −1.2% (mark 0.5%). That passes.", "Undoped oxides' optical permittivity, which for the first method is PBEsol's on its structure, in r²SCAN+rVV10, PBEsol and the LDA: 7 values are off by a mean 15%, 16% and 15%, or with signs 15%, 16% and 15% (mark 10%). That misses.", "Undoped oxides' gaps, mostly optical ones, in HSE06, the dielectric-dependent hybrid, r²SCAN+rVV10, PBEsol and the LDA: 18 values are off by a mean 8%, 6%, 29%, 42% and 40%, or with signs −2.6%, 3.0%, −29%, −42% and −40% (mark 10%); 11 changes are off by 38%, 20%, 38%, 48% and 43% of their mean size (mark 50%); the sign is right in 10, 11, 10, 9 and 10 of 11 (mark 80%). That passes.", "A ferroelectric cell's permittivity is that of one frozen domain. So a dopant or strain that makes it more polar can lower it here, and yet raise it at room temperature, by bringing the Curie point nearer. No such permittivity has a check against measurements.", "A finer k-mesh moved a soft mode's force constant by up to 0.1 eV/Å² in rutile, anatase and SrTiO₃, which is about 3% of a permittivity of 100, and 30% of one of 1,000. Equivalent axes can differ by as much. Four cases were repeated whole on finer meshes, which moved their gaps by under 1%.", "In the first 63 repeats in Quantum ESPRESSO, with other potentials, PBEsol's 1/ε differed by a median 3%. Soft crystals differed more: KTaO₃'s permittivity was about 330 here and 2,500 there, and BaO's 109 and 75.", "A doped cell is one arrangement, and not an average over them. So the arrangement, and the cell's shape, can decide the sign of a change, and of a trend with the share.", "The learned potential slightly favours polar forms. Of the first 135 cells that were searched again from another seed, two ended lower, by 1 and 4 meV per formula unit. "], "doubts": ["Some of these results are doubtful; see the notes after them."], "static_permittivity_along_a_b_c": {"r²SCAN+rVV10": [39.9, 42.8, 41.9], "PBEsol": [47.2, 48.4, 55.4], "LDA": [40.3, 47.5, 61.3]}, "mean_static_permittivity": {"r²SCAN+rVV10": 41.5, "PBEsol": 50.3, "LDA": 49.7}, "principal_static_permittivities": {"r²SCAN+rVV10": [36.9, 39.6, 48.2], "PBEsol": [41.3, 47.7, 61.9], "LDA": [37.5, 50.2, 61.3]}, "optical_permittivity_along_a_b_c": {"PBEsol on the r²SCAN+rVV10 structure": [4.88, 4.82, 4.79], "PBEsol": [4.89, 4.84, 4.82], "LDA": [4.91, 4.84, 4.84]}, "along c (the most polarisable axis in PBEsol)": {"static_permittivity's_numerical_range": {"r²SCAN+rVV10": [39.6, 45.1], "PBEsol": [50.5, 62.7], "LDA": [52.6, 79.7]}, "permittivity_between_fields_of_±1_MV_per_cm": {"r²SCAN+rVV10": 41.5, "PBEsol": 124, "LDA": 78.9}, "polarisation_gained_in_each_field_uC_per_cm2": {"r²SCAN+rVV10": [3.51, 3.66], "PBEsol": [4.26, 17.61], "LDA": [6.9, 6.9]}, "energy_stored_in_each_field_J_per_cm3": {"r²SCAN+rVV10": [1.74, 1.87], "PBEsol": [2.06, 1.94], "LDA": [3.91, 3.91]}}, "soft_mode_along_a_b_c_per_cm": {"r²SCAN+rVV10": [100, 50, 50], "PBEsol": [42, 52, 42], "LDA": [57, 50, 34]}, "its_share_of_the_ions'_permittivity": {"r²SCAN+rVV10": [0.11, 0.12, 0.12], "PBEsol": [0.14, 0.17, 0.32], "LDA": [0.16, 0.31, 0.47]}, "the_cell's_lowest_and_highest_optical_vibration_per_cm": {"PBEsol": [42, 776]}, "gap_eV": {"r²SCAN+rVV10": 4.03, "PBEsol": 3.54, "LDA": 3.55, "HSE06": 4.98, "dielectric-dependent hybrid": 5.35}, "dielectric-dependent_hybrid's_share_of_exact_exchange": 0.207, "space_group": {"r²SCAN+rVV10": "P1, with a polar distortion", "PBEsol": "P1, with a polar distortion", "LDA": "Pm, with a polar distortion"}, "a_b_c_A": {"r²SCAN+rVV10": [4.08, 4.088, 4.103], "PBEsol": [4.072, 4.082, 4.086], "LDA": [4.038, 4.046, 4.044]}, "angles_deg": {"r²SCAN+rVV10": [90.0, 90.1, 90.7], "PBEsol": [90.0, 90.0, 90.8], "LDA": [90.0, 90.0, 90.9]}, "volume_per_formula_unit_A3": {"r²SCAN+rVV10": 68.43, "PBEsol": 67.93, "LDA": 66.05}, "mean_polar_shift_of_Zr_along_a_b_c_A": {"r²SCAN+rVV10": [-0.024, 0.017, 0.025], "PBEsol": [-0.02, 0.022, 0.021], "LDA": [-0.007, 0.02, 0.0]}, "polarisation_of_the_ions'_shifts_by_formal_charges_uC_per_cm2": {"r²SCAN+rVV10": 8.9, "PBEsol": 8.4, "LDA": 5.1}, "mean_angle_at_the_anions_that_join_octahedra_deg": {"r²SCAN+rVV10": 153.9, "PBEsol": 153.5, "LDA": 152.2}, "what_explains_them_in_r²SCAN+rVV10": {"by_element": {"Sr": {"mean_bond_A": 2.65, "shortest_bond_A": 2.469, "coordination": 7.7, "largest_shift_A": 0.26, "mean_PBEsol_born_charge_along_a_b_c_e": [2.46, 2.55, 2.52]}, "Bi": {"mean_bond_A": 2.39, "shortest_bond_A": 2.274, "coordination": 5.2, "largest_shift_A": 0.42, "mean_PBEsol_born_charge_along_a_b_c_e": [4.69, 3.93, 4.15]}, "Na": {"mean_bond_A": 2.55, "shortest_bond_A": 2.38, "coordination": 4.9, "largest_shift_A": 0.14, "mean_PBEsol_born_charge_along_a_b_c_e": [1.27, 1.14, 1.17]}, "Zr": {"mean_bond_A": 2.097, "shortest_bond_A": 2.027, "coordination": 5.9, "largest_shift_A": 0.12, "mean_PBEsol_born_charge_along_a_b_c_e": [5.97, 5.86, 5.82]}, "O": {"largest_shift_A": 0.58, "mean_PBEsol_born_charge_along_a_b_c_e": [-2.85, -2.8, -2.79]}}, "framework's_bonds": {"ideal": 48, "lost": 0, "new": 0}, "valence_edge": {"over_the_mean_potential_at_the_oxygen_cores_eV": 121.83, "elements'_shares": {"O": 0.85, "Bi": 0.12}}, "conduction_edge": {"over_the_mean_potential_at_the_oxygen_cores_eV": 125.87, "elements'_shares": {"Zr": 0.83, "Sr": 0.09, "O": 0.07}}}, "changes": {"from": "perovskite SrZrO₃, stress-free", "1000 over the mean static permittivity": {"r²SCAN+rVV10": -5.0, "PBEsol": -6.9, "LDA": -10.4, "methods_agree_on_the_sign": "yes"}, "the permittivity between fields of ±1 MV/cm along the most polarisable axis": {"r²SCAN+rVV10": 5.6, "PBEsol": 84.6, "LDA": 43.8, "methods_agree_on_the_sign": "yes"}, "the gap, in eV": {"r²SCAN+rVV10": -0.27, "PBEsol": -0.22, "LDA": -0.25, "HSE06": -0.37, "dielectric-dependent hybrid": -0.42, "methods_agree_on_the_sign": "yes"}}, "r²SCAN+rVV10_structure": {"cell_A": [[8.159, -0.048, -0.006], [-0.048, 8.177, -0.001], [-0.006, -0.001, 8.206]], "fractional_positions": {"Sr": "0.0146 0.9814 0.0030; 0.0259 0.4833 0.0035; 0.9826 0.5090 0.4975; 0.5114 0.9918 0.0080; 0.4787 0.0146 0.4979; 0.4816 0.5221 0.4918", "Bi": "0.9676 0.0201 0.5291", "Na": "0.4968 0.5054 0.0120", "Zr": "0.2504 0.2510 0.2515; 0.2548 0.2529 0.7526; 0.2477 0.7505 0.2512; 0.2503 0.7454 0.7523; 0.7485 0.2535 0.2459; 0.7439 0.2592 0.7538; 0.7499 0.7502 0.2456; 0.7470 0.7431 0.7545", "O": "0.2153 0.2133 0.9999; 0.0003 0.2937 0.2751; 0.2115 0.9992 0.2914; 0.2907 0.2820 0.5022; 0.0008 0.2873 0.7156; 0.1956 0.9967 0.7090; 0.2749 0.8010 0.9999; 0.9989 0.7112 0.2055; 0.2868 0.5007 0.2130; 0.2232 0.7011 0.5014; 0.9991 0.7021 0.7892; 0.2925 0.4982 0.7931; 0.7737 0.2943 0.9967; 0.5008 0.2049 0.2298; 0.7833 0.0009 0.2040; 0.7398 0.1938 0.4992; 0.5020 0.1885 0.7707; 0.8114 0.9998 0.7676; 0.7012 0.7281 0.9972; 0.5011 0.7863 0.2917; 0.7191 0.5018 0.2996; 0.8092 0.7912 0.4993; 0.5015 0.7908 0.7078; 0.7158 0.4997 0.6910"}}, "notes_on_the_results": {"doubts": ["In the LDA a vibration that carries a dipole is so soft that the static permittivity along c (the most polarisable axis in PBEsol) is uncertain by more than 20%.", "The functionals end in different space groups, which adds to their differences.", "In PBEsol a field of 1 MV/cm seems to switch the cell to another polarisation or form, which may even lie slightly lower, so the permittivity between the fields includes that jump, and may not be reversible.", "In r²SCAN+rVV10, PBEsol and the LDA the cell is polar, so its permittivity may be a frozen ferroelectric's, and far from that at room temperature."]}, "run_times": ["a search with the learned potential PET-MAD (40 atoms): 183 s on 16 vCPUs (Intel Xeon).", "PBEsol relaxation in VASP, 4 runs (40 atoms): 462 to 630 s each on 32 vCPUs (AMD EPYC, Intel Xeon).", "PBEsol forces on displaced atoms in VASP, 26 runs (40 atoms): 1,172 to 4,392 s each on 32 vCPUs (AMD EPYC, Intel Xeon).", "r²SCAN+rVV10 relaxation in VASP, 2 runs (40 atoms): 1,559 to 1,652 s each on 32 vCPUs (AMD EPYC).", "PBEsol permittivity and Born charges by perturbation theory in VASP, 2 runs (40 atoms): 2,068 to 2,531 s each on 32 vCPUs (AMD EPYC, Intel Xeon).", "r²SCAN+rVV10 forces on displaced atoms in VASP, 8 runs (40 atoms): 1,121 to 1,620 s each on 32 vCPUs (AMD EPYC, Intel Xeon).", "r²SCAN+rVV10 forces on a crystal that slides across the grid in VASP, 2 runs (40 atoms): 870 to 1,999 s each on 16 vCPUs (AMD EPYC).", "LDA relaxation in VASP (40 atoms): 588 s on 32 vCPUs (Intel Xeon).", "LDA forces on displaced atoms in VASP, 3 runs (40 atoms): 1,106 to 1,510 s each on 32 vCPUs (AMD EPYC, Intel Xeon).", "r²SCAN+rVV10 relaxation under constant forces in VASP, 6 runs (40 atoms): 852 to 2,375 s each on 32 vCPUs (AMD EPYC, Intel Xeon).", "r²SCAN+rVV10 levels on a fine mesh in VASP (40 atoms): 668 s on 32 vCPUs (Intel Xeon).", "PBEsol relaxation under constant forces in VASP, 4 runs (40 atoms): 662 to 1,296 s each on 32 vCPUs (AMD EPYC).", "PBEsol levels on a fine mesh in VASP, 2 runs (40 atoms): 542 to 570 s each on 32 vCPUs (AMD EPYC, Intel Xeon).", "LDA permittivity and Born charges by perturbation theory in VASP (40 atoms): 2,479 s on 32 vCPUs (AMD EPYC).", "LDA relaxation under constant forces in VASP (40 atoms): 831 s on 32 vCPUs (AMD EPYC).", "LDA levels on a fine mesh in VASP (40 atoms): 605 s on 32 vCPUs (AMD EPYC).", "HSE06 single point in VASP (40 atoms): 1,271 s on 32 vCPUs (AMD EPYC).", "dielectric-dependent hybrid single point in VASP (40 atoms): 1,315 s on 32 vCPUs (Intel Xeon)."]}